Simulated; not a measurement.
{"formula": "Ca2RhSnO6", "space_group": "P2_1/c", "property": "effective masses", "method": {"name": "r²SCAN without spin–orbit coupling or phonons, as the bare bands' conductivity masses, averaged over each edge's carriers at 300 K", "program": "The DFT code and BoltzTraP2 26.3.1"}, "notes": ["A carrier's mass is the harmonic mean over directions.", "The distance to the next band is the least at one k-point, among the states within 0.1 eV of the edge.", "Spin–orbit coupling on its heavy atoms can change the masses markedly.", "The moments are held in their order, which a real crystal may have lost at 300 K. Another order, even of nearly the same energy, can halve or double a heavy mass.", "Values are capped at 50 mₑ. A heavier mass is only rough, and the interpolation's noise can make it far too light.", "The remaining notes are on the crystal's structure and ground state.", "The magnetic orders were compared without spin–orbit coupling, which is strong on Rh, and can change which is lowest.", "r²SCAN can choose the wrong magnetic order, or give one to a crystal that really has none."], "caution": "Some of these results are doubtful; see the notes after them.", "structure": {"cell": {"a": 5.423, "b": 5.648, "c": 9.408, "beta": 124.58}, "sites": [["Ca", "4e", 0.2336, 0.0575, 0.7497], ["Rh", "2a", 0, 0, 0], ["Sn", "2d", 0.5, 0, 0.5], ["O", "4e", 0.1412, 0.2006, 0.4458], ["O", "4e", 0.2471, 0.6965, 0.449], ["O", "4e", 0.3461, 0.037, 0.2444]], "relaxed_in": "r²SCAN", "starting_structure": "a calculated one from the Alexandria database"}, "values": {"electron_mass_mₑ": 9.5, "electron_masses_by_direction_mₑ": {"at 2° from c": 4.7, "along b": 11, "at 2° from the normal to the bc plane": "over 50"}, "electron_density_of_states_mass_mₑ": 9.9, "effective_density_of_conduction_states_at_300_K_per_cm3": 7.9e+20, "distance_to_the_next_conduction_band_of_its_spin_eV": 0.0, "hole_mass_mₑ": 3.7, "hole_masses_by_direction_mₑ": {"at 2° from c": 2.6, "along b": 2.7, "at 2° from the normal to the bc plane": 18}, "hole_density_of_states_mass_mₑ": 6.9, "effective_density_of_valence_states_at_300_K_per_cm3": 4.6e+20, "distance_to_the_next_valence_band_of_its_spin_eV": 0.0}, "ground_state": {"method": "r²SCAN", "program": "dft", "energy_above_hull_meV_per_atom": 51, "magnetic_order": "antiferromagnetic"}, "notes_on_the_results": {"notes": ["Electrons: 4.69 mₑ at 2° from c, 11.1 along b and 78 at 2° from the normal to the bc plane, with a harmonic mean of 9.50. Their density-of-states mass, with all bands and valleys, is 9.93 mₑ. At the edge's own wavevector, the next band of its spin lies 0.17 eV higher. Among the states within 0.1 eV of the edge, that vertical distance falls to zero.", "The gap of these bands, 0.27 eV, is well under HSE06's, 1.72, but HSE06 can overstate the gaps of such compounds, so either may be the nearer.", "The real crystal may be a metal, without these band edges.", "The magnetic cell is twice as large as the crystal's primitive cell. That folds the bands, so the next band can be the same one, brought from another wavevector.", "The remaining notes are on the crystal's structure and ground state.", "The ground state's band edges weren't searched for again with spin–orbit coupling, so its gap with that may be too wide.", "Without a U, the gap in r²SCAN of a compound with moments on an open d shell can be several times too narrow."], "on_the_method": {"known_error": "We have no test on magnets or on bands as narrow as its electrons' and holes', whose masses depend strongly on the functional, and whose real carriers often hop as small polarons."}}, "run_times": {"this_property": ["r²SCAN single point with band energies, 6 runs (40 atoms, 210 k-points, spin-polarised): from 46 s (bands at 2 k-points) to 4.2 min (bands at 265 k-points) on 16 vCPUs (AMD EPYC), summing to 14 min.", "BoltzTraP2, band interpolation and Boltzmann transport (40 atoms, 20 bands, 531 irreducible k-points): 8 s on 4 vCPUs (Intel Xeon).", "Together these used 3.8 vCPU-hours."]}}